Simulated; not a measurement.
{"formula": "Sc3RhS6", "space_group": "R-3", "property": "infrared spectrum", "method": {"name": "r²SCAN, from the harmonic vibrations at Γ and the Born charges", "program": "dft", "known_error": "In our tests of r²SCAN on 200 measured infrared and Raman lines of 41 crystals, half of the frequencies were within 1.6% and nine in ten within 7%, soft ones worst, but no intensity was compared with a measurement."}, "notes": ["By symmetry, the optical modes are 4Ag + 4Eg, seen in Raman spectra alone; and 5Au + 5Eu, seen in infrared spectra alone.", "Only a few kinds of bond are examined in naming a mode's motion, so it may also stretch others.", "The lines are at their harmonic, transverse frequencies. Stability away from Γ wasn't calculated. Intensities are areas, averaged over directions and for a mole of the formula as it's written. A relative one has the largest as 100, and is null where symmetry forbids the line. Brackets give the direction of the field that is absorbed. Only the main shares of the kinetic energy are given."], "caution": "Some of these results are doubtful; see the notes after them.", "values": {"infrared_active_lines": 10, "strongest_line_cm-1": 316, "its_intensity_km_per_mol": 1598, "total_intensity_km_per_mol": 6882, "highest_polar_longitudinal_frequency_cm-1": 375, "lines": [{"frequency_cm-1": 127, "symmetry": "Au (∥ c)", "relative_intensity": 1, "raman_active": false, "kinetic_energy": "Sc 73%, S 25%"}, {"frequency_cm-1": 138, "symmetry": "Ag", "relative_intensity": null, "raman_active": true, "kinetic_energy": "Sc 67%, S 33%"}, {"frequency_cm-1": 169, "symmetry": "Eu (⊥ c)", "relative_intensity": 9, "raman_active": false, "kinetic_energy": "Sc 43%, Rh 40%, S 17%"}, {"frequency_cm-1": 187, "symmetry": "Eg", "relative_intensity": null, "raman_active": true, "kinetic_energy": "S 55%, Sc 45%"}, {"frequency_cm-1": 194, "symmetry": "Eu (⊥ c)", "relative_intensity": 85, "raman_active": false, "kinetic_energy": "Sc 45%, S 44%"}, {"frequency_cm-1": 202, "symmetry": "Au (∥ c)", "relative_intensity": 0, "raman_active": false, "kinetic_energy": "Rh 65%, Sc 19%, S 16%"}, {"frequency_cm-1": 230, "symmetry": "Eg", "relative_intensity": null, "raman_active": true, "kinetic_energy": "S 89%"}, {"frequency_cm-1": 243, "symmetry": "Eu (⊥ c)", "relative_intensity": 40, "raman_active": false, "kinetic_energy": "S 63%, Sc 35%"}, {"frequency_cm-1": 257, "symmetry": "Ag", "relative_intensity": null, "raman_active": true, "kinetic_energy": "S 77%, Sc 23%", "motion": "stretches Sc–S"}, {"frequency_cm-1": 265, "symmetry": "Au (∥ c)", "relative_intensity": 3, "raman_active": false, "kinetic_energy": "S 81%, Sc 18%", "motion": "stretches Sc–S"}, {"frequency_cm-1": 276, "symmetry": "Eg", "relative_intensity": null, "raman_active": true, "kinetic_energy": "S 71%, Sc 29%", "motion": "stretches Sc–S"}, {"frequency_cm-1": 278, "symmetry": "Eu (⊥ c)", "relative_intensity": 89, "raman_active": false, "kinetic_energy": "S 49%, Sc 36%", "motion": "stretches Sc–S"}, {"frequency_cm-1": 278, "symmetry": "Ag", "relative_intensity": null, "raman_active": true, "kinetic_energy": "S 91%"}, {"frequency_cm-1": 309, "symmetry": "Au (∥ c)", "relative_intensity": 56, "raman_active": false, "kinetic_energy": "Sc 53%, S 46%", "motion": "stretches Sc–S"}, {"frequency_cm-1": 316, "symmetry": "Eu (⊥ c)", "relative_intensity": 100, "raman_active": false, "kinetic_energy": "S 83%", "motion": "stretches Rh–S and Sc–S"}, {"frequency_cm-1": 322, "symmetry": "Au (∥ c)", "relative_intensity": 48, "raman_active": false, "kinetic_energy": "S 88%", "motion": "stretches Rh–S and Sc–S"}, {"frequency_cm-1": 346, "symmetry": "Eg", "relative_intensity": null, "raman_active": true, "kinetic_energy": "S 84%, Sc 16%", "motion": "stretches Sc–S and Rh–S"}, {"frequency_cm-1": 366, "symmetry": "Ag", "relative_intensity": null, "raman_active": true, "kinetic_energy": "S 99%", "motion": "stretches Rh–S and Sc–S"}]}, "structure": {"cell": {"a": 6.384, "c": 16.825}, "sites": [["Sc", "3a", 0, 0, 0], ["Sc", "6c", 0, 0, 0.3183], ["Rh", "3b", 0, 0, 0.5], ["S", "18f", 0.0146, 0.3164, 0.582]], "relaxed_in": "r²SCAN", "starting_structure": "a calculated one from the Alexandria database"}, "ground_state": {"method": "r²SCAN", "program": "dft", "energy_above_hull_meV_per_atom": 94, "magnetic_order": "none"}, "notes_on_the_results": {"notes": ["The second strongest line, at 278 cm⁻¹, is 89% as strong as the strongest, so a small error could make them change places.", "The Born charges, as means over directions and each element's atoms, are 4.18 for Sc, 1.00 for Rh and −2.26 for S. A line's dipole needn't follow from the mean Born charges, since their principal values run from 0.62 to 1.19 for Rh and from −3.40 to −1.31 for S.", "The remaining notes are on the crystal's structure and ground state.", "At its size, the gap in r²SCAN is typically 20 to 40% too narrow, by our tests, and can be under half the real one."]}, "run_times": {"this_property": ["r²SCAN DFPT Γ-point phonons, permittivity and Born charges with their ground state (10 atoms, 5×5×5 k-mesh, further k-points of its own for the field's response): 58 s on 16 vCPUs (Intel Xeon)."]}}